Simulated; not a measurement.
{"formula": "CaAu9Bi2", "space_group": "P6_3/mmc", "property": "electric field gradients and quadrupole couplings", "method": {"name": "r²SCAN", "program": "dft", "known_error": "These runs use's own PAW data, which differ from the ground state's."}, "notes": ["Spin–orbit coupling is left out, which can move the gradients at and beside Au and Bi. In our tests it moved some heavy elements' by next to nothing, and Bi's in Bi₂Se₃ by over half."], "caution": "Some of these results are doubtful; see the notes after them.", "structure": {"cell": {"a": 5.593, "c": 18.719}, "sites": [["Ca", "2c", "1/3", "2/3", 0.25], ["Au", "2a", 0, 0, 0], ["Au", "2b", 0, 0, 0.25], ["Au", "2d", "1/3", "2/3", 0.75], ["Au", "12k", 0.1676, 0.3352, 0.6265], ["Bi", "4f", "1/3", "2/3", 0.0287]], "relaxed_in": "r²SCAN", "starting_structure": "a calculated one from the Alexandria database"}, "values": {"sites": {"Ca": {"Vzz_1e21_V_per_m2": 1.9, "asymmetry": 0.0, "isotope": "43Ca", "quadrupole_coupling_size_MHz": 1.87, "highest_NQR_line_MHz": 0.401}, "Au1": {"Vzz_1e21_V_per_m2": -21.9, "asymmetry": 0.0, "isotope": "197Au", "quadrupole_coupling_size_MHz": 289, "highest_NQR_line_MHz": 145}, "Au2": {"Vzz_1e21_V_per_m2": -27.2, "asymmetry": 0.0, "isotope": "197Au", "quadrupole_coupling_size_MHz": 359, "highest_NQR_line_MHz": 180}, "Au3": {"Vzz_1e21_V_per_m2": -31.5, "asymmetry": 0.0, "isotope": "197Au", "quadrupole_coupling_size_MHz": 417, "highest_NQR_line_MHz": 208}, "Au4": {"Vzz_1e21_V_per_m2": -22.8, "asymmetry": 0.43, "isotope": "197Au", "quadrupole_coupling_size_MHz": 301, "highest_NQR_line_MHz": 155}, "Bi": {"Vzz_1e21_V_per_m2": -4.58, "asymmetry": 0.0, "Vzz_axis": "along c", "isotope": "209Bi", "quadrupole_coupling_size_MHz": 46.7, "highest_NQR_line_MHz": 7.78}}}, "ground_state": {"method": "r²SCAN", "program": "dft", "energy_above_hull_meV_per_atom": 34, "magnetic_order": "none"}, "notes_on_the_results": {"notes": ["The gradients are for atoms at rest. Vzz is the tensor's principal value of largest size. A coupling is the size of eQVzz/h, for the isotope's tabulated quadrupole moment Q (Stone, IAEA, INDC(NDS)-0833, 2021, and for Bi arXiv:2503.19488). A site's number counts its element's sites in the structure's order.", "At Bi, a coarser mesh of k-points changes the gradient by 7%.", "By Löwdin's projections in the DFT code, Bi's p orbital along the axis of Vzz holds 1.15 electrons, and the two across it 1.06 each on average. These counts move charge from anions to cations, so they compare only between sites with like neighbours, and to about 0.03 electron. In our tests an imbalance of under 0.2 electron followed the gradient poorly.", "The gradient at Au1, Au2, Au3 and Au4 is less sure than the known error says. Those of linear gold(I) were 11 to 38% too small, and those of square-planar gold(III) up to 1.9 mm/s off, most of all where the measured one is near zero.", "At Ca, Au1, Au2, Au3 and Au4, a coarser mesh of k-points may change the gradient by up to a quarter, or by 0.04 × 10²¹ V/m² where it is small."]}, "run_times": {"this_property": ["r²SCAN single point with electric field gradients (24 atoms, 576 k-points): 3.2 min on 4 vCPUs (Intel Xeon).", "r²SCAN single point with electric field gradients on a coarser k-mesh as a check (24 atoms, 243 k-points): 2.2 min on 4 vCPUs (Intel Xeon).", "r²SCAN single point (24 atoms, 243 k-points): 12 s on 16 vCPUs (AMD EPYC).", "Together these used 25 vCPU-minutes."]}}